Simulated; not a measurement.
{"title": "On bare hexagonal La₂O₃(0001), one La atom takes 1 acnac", "sort": "removal by an acid", "process": "A model of a step in thermal atomic layer etching. Materials and reagents are varied systematically, so this pair needn't be a known or workable etch.", "surface": "bare hexagonal La₂O₃(0001). The reacting atom is one of the top La atoms, chosen for its low coordination. It starts with 6 O as neighbours.", "notation": "Each energy is that of its equation's right side less the left, so it's negative where energy is released. What isn't in square brackets is a gas. acnac is 4-iminopent-2-en-2-olate.", "series": [{"series": "On oxides, a metal atom takes 1 acnac", "what_changes": "the surface", "here": "bare hexagonal La₂O₃(0001)"}, {"series": "On bare hexagonal La₂O₃(0001), one La atom takes 1 of an anionic ligand", "what_changes": "the ligand", "here": "acnac"}, {"series": "On bare hexagonal La₂O₃(0001), one La atom takes one acnac after another", "what_changes": "their number", "here": 1}], "method": {"slab": "The slab was cut from the bulk crystal, with 2 layers of five planes, of which the lowest is held. Its back is bare and relaxed. For this record DFT relaxed all but the 45 held atoms of the slab's 90 (La₃₆O₅₄), in a periodic cell of 11.79 by 11.79 Å at 120° (1.20 nm²) that is 30 Å high.", "dft": "Plane-wave PAW DFT in our DFT code, with a cutoff of 570 eV (around which the plane waves fade out), a 2×2 mesh of k-points shifted from Γ by 0.5 and 0.5 of a step, Gaussian smearing of 0.02 eV and a dipole correction. Each gas is one molecule in a box, at the same cutoff. Structures were converged on r²SCAN+rVV10's own forces, to 0.03 eV/Å unless a doubt says otherwise, by our optimiser, in which a learned potential only chooses the next point. Each energy is then a single point with a search for lower electronic states, magnetic ones included. The values in HSE06-D3(BJ), rev-vdW-DF2, RPBE and ωB97M-V are such single points on r²SCAN+rVV10's structures, and not those methods' own minima or saddles. RPBE has no dispersion term, so can put a state that dispersion binds, as it does a large adsorbed molecule, far too high.", "search": "Each changed surface was searched with the potential PET-MAD-S 1.6, learned from r²SCAN without spin, with D3(BJ) added, in 432 relaxations from random starts, short hot dynamics, ligands placed anew, hops of anions and hops of protons. Only forms in which every ligand is whole and bonded to the reacting atom, and no other metal atom has moved by over 1.6 Å, were counted. Those counts include a deeper search, from new starts and with more moves of anions, for the surface with 1 acnac on its La atom and 1 H on its O atoms. Molecules' shapes and spins were searched with the learned potential OrbMol-v2. DFT relaxed the lowest one or few of each, and its own lowest is given. A lower form may exist."}, "known_errors": ["This sort missed our check against whether acetylacetone etches oxide powders continuously, a little or not at all, which tests only an order. Over 9 cases, the energy of an atom's whole removal from one flat face in r²SCAN+rVV10 put 7 of 20 like pairs (35%) in the measured order, where the mark was 75% and chance gives 50%. So these energies alone don't tell which oxides an acid etches. No other acid was tested. Split afterwards, 4 of 6 pairs of one valence were right, but only 3 of the other 14. The likely reason is that these energies lack the entropy of the gas that is used up, and so favour a metal that takes more ligands.", "A search with twice the effort and another seed led DFT to a form of one of the changed surfaces over 0.1 eV lower in 11 of 46 repeated cases (by up to 1.33 eV). Those repeats were made without any deeper search. On halides, slabs with 1.5 to 2.1 times the atoms changed 12 cases' energies by 0.076 eV on average (2.1% of their mean size), and by at most 0.22. VASP, on the same structures and where it found the same total moments, changed 26 cases' energies by 0.035 eV on average (1.3% of their mean size), and by at most 0.18. A finer k-mesh changed 24 cases' energies by 0.007 eV on average (0.2% of their mean size), and by at most 0.08.", "With two or more ligands on the atom, one search alone can miss a far lower form. ", "Molecules and crystals passed our check of the changes between like cases, against measured or tabulated enthalpies, which include the vibrations that these energies lack. r²SCAN+rVV10's mean errors, with their shares of the enthalpies' mean size, were 0.17 eV (5%) for 19 sublimations of halides, 0.10 eV (9%) for 13 gaseous dimers and adducts, 0.31 eV (33%) for 9 gas reactions that each exchange two to four F for Cl (half of it from InF₃ alone) and 0.33 eV (35%) for 4 reactions that form gaseous acetylacetonates. In the first two groups its values mostly lie above the enthalpies. On r²SCAN+rVV10's structures the four shares were 4, 8, 50 and 52% in HSE06-D3(BJ); 11, 10, 39 and 46% in rev-vdW-DF2; 43, 42, 41 and 53% in RPBE; 4, 5, 35 and 24% in ωB97M-V.", "Energies are electronic ones, extrapolated to no smearing, with no zero-point, thermal or entropy terms and no spin–orbit coupling. They hold for this slab and coverage, and the slab's size wasn't varied for this case.", "These are differences between minima. No barrier was calculated, nor any decomposition of the ligands, and each gas is the one written molecule, though some would condense or form larger ones."], "values": [{"quantity": "energy to take up the last ligand from its acid", "definition": "[the starting surface] + Hacnac → [the surface with 1 acnac on its La atom and 1 H on its O atoms]", "eV": {"r²SCAN+rVV10": -1.53, "HSE06-D3(BJ)": -1.67, "rev-vdW-DF2": -1.19, "RPBE": 0.12, "ωB97M-V": -1.6}, "agreement": "The 4 methods with dispersion agree on the sign, and span 0.48 eV, or 31% of r²SCAN+rVV10's value. RPBE, without dispersion, has the opposite sign to r²SCAN+rVV10."}], "states": {"about": "All of these are r²SCAN+rVV10's, unless a key names another method. An atom's number is its place in the cell, and a bonded neighbour is any atom within about 1.3 times the sum of the covalent radii. A slab's gap and edges are those of the whole thin slab at its k-points, surface states and underside included, so they aren't the material's own. Those points omit Γ, so they can overstate even the slab's gap, and serve only to compare states. The dipole is the whole cell's, and is positive where its positive end is on top. Numbers differ from state to state. Positions are those of the reacting atom, its ligands and their bonded neighbours, or of the atoms around a vacancy, with the vacuum along +z.", "each": [{"state": "the starting surface", "formula": "La₃₆O₅₄", "bonded_neighbours_Å": {"La78": "O87 2.35, O90 2.35, O86 2.35, O69 2.72, O70 2.72, O72 2.72"}, "bonds_that_tie_it_to_the_surface_Å": {"La78": [2.35, 2.35, 2.35, 2.72, 2.72, 2.72]}, "bader_charges_e": {"La78": 2.09}, "gap_eV": {"r²SCAN+rVV10": 4.45, "HSE06-D3(BJ)": 5.39}, "band_edges_from_the_vacuum_eV": {"r²SCAN+rVV10": {"highest_filled": -5.74, "lowest_empty": -1.29}, "HSE06-D3(BJ)": {"highest_filled": -6.37, "lowest_empty": -0.98}}, "dipole_e_Å": 0.01, "positions_Å": "O69 0.00 6.80 14.16; O70 1.96 10.20 14.16; O72 3.92 6.80 14.16; La78 1.96 7.94 15.67; O86 1.96 5.67 16.27; O87 0.00 9.07 16.27; O90 3.92 9.07 16.27"}, {"state": "the surface with 1 acnac on its La atom and 1 H on its O atoms", "formula": "La₃₆C₅H₉NO₅₅", "other_starts_relaxed_by_dft_lie_higher_by_eV": [0.02, 0.02, 0.02], "bonded_neighbours_Å": {"La78": "O87 2.33, O86 2.34, O91 2.57, O90 2.61, O72 2.85, O69 2.86, O70 2.87, N97 2.69", "H106": "O90 0.96"}, "bonds_that_tie_it_to_the_surface_Å": {"La78": [2.33, 2.34, 2.61, 2.85, 2.86, 2.87]}, "ligands'_bonds_to_metal_atoms_Å": ["acnac: O91–La74 2.94, O91–La75 2.95, O91–La78 2.57, N97–La76 3.02, N97–La78 2.69"], "rise_from_its_starting_place_Å": 0.15, "bader_charges_e": {"La78": 2.14, "O91": -1.27, "N97": -1.29, "sum over the ligands": -0.8}, "gap_eV": {"r²SCAN+rVV10": 3.18, "HSE06-D3(BJ)": 4.09}, "band_edges_from_the_vacuum_eV": {"r²SCAN+rVV10": {"highest_filled": -5.08, "lowest_empty": -1.9}, "HSE06-D3(BJ)": {"highest_filled": -5.61, "lowest_empty": -1.52}}, "dipole_e_Å": 0.36, "positions_Å": "O69 0.01 6.50 14.17; O70 2.29 10.30 14.24; O72 4.03 6.98 14.24; La74 0.03 4.66 15.82; La75 -2.07 7.89 15.66; La76 0.01 11.42 15.64; La78 1.85 7.95 15.81; O86 2.10 5.66 16.21; O87 -0.10 9.10 15.29; O90 4.02 9.09 16.73; O91 0.10 7.08 17.49; C92 -0.62 7.55 18.44; C93 -1.47 6.55 19.18; C94 -0.66 8.89 18.83; C95 0.30 9.89 18.55; C96 0.09 11.21 19.27; N97 1.34 9.73 17.76; H98 -2.15 7.02 19.89; H99 -0.80 5.89 19.74; H100 -2.02 5.94 18.47; H101 -1.40 9.14 19.57; H102 0.20 11.07 20.35; H103 0.81 11.96 18.93; H104 -0.92 11.58 19.09; H105 1.90 10.58 17.79; H106 3.86 9.10 17.68"}, {"state": "Hacnac", "formula": "C₅H₉NO", "bonded_neighbours_Å": {"H1": "N8 1.02"}, "bader_charges_e": {"H1": 0.51, "O2": -1.21, "N8": -1.28}}]}, "run_times": ["r²SCAN+rVV10 relaxation in our DFT code, with the learned potential PET-MAD choosing the steps, 5 runs (90 to 106 atoms): 78 to 385 s each on 16 vCPUs (AMD EPYC, Intel Xeon).", "r²SCAN+rVV10 single point in our DFT code, with a search for lower electronic states, 5 runs (90 to 106 atoms): 175 to 450 s each on 16 vCPUs (AMD EPYC, Intel Xeon).", "search for low forms with the learned potential PET-MAD and D3(BJ), 4 runs (92 to 106 atoms): 1,424 to 3,429 s each on 16 vCPUs (AMD EPYC).", "search for low forms with the learned potential PET-MAD and D3(BJ) (90 atoms): 1,950 s on 32 vCPUs (AMD EPYC).", "rev-vdW-DF2 single point in our DFT code, with a search for lower electronic states, 2 runs (90 to 106 atoms): 117 to 193 s each on 16 vCPUs (AMD EPYC).", "RPBE single point in our DFT code, with a search for lower electronic states, 2 runs (90 to 106 atoms): 113 to 170 s each on 16 vCPUs (AMD EPYC, Intel Xeon).", "HSE06-D3(BJ) single point in our DFT code, with a search for lower electronic states (90 atoms): 36 s on one H200.", "ωB97M-V single point in our DFT code, with a search for lower electronic states (90 atoms): 90 s on one H200.", "HSE06-D3(BJ) single point in our DFT code, with a search for lower electronic states (106 atoms): 29 s on one H100.", "ωB97M-V single point in our DFT code, with a search for lower electronic states (106 atoms): 100 s on one H100.", "search for a molecule's low forms with the learned potential OrbMol-v2 (16 atoms): 68 s on 8 vCPUs (Intel Xeon).", "r²SCAN+rVV10 relaxation of a molecule in our DFT code, with the learned potential OrbMol-v2 choosing the steps (16 atoms): 30 s on 16 vCPUs (AMD EPYC).", "r²SCAN+rVV10 single point of a molecule in our DFT code, with a search for lower electronic states (16 atoms): 53 s on 8 vCPUs (AMD EPYC).", "rev-vdW-DF2 single point of a molecule in our DFT code, with a search for lower electronic states (16 atoms): 33 s on 8 vCPUs (AMD EPYC).", "RPBE single point of a molecule in our DFT code, with a search for lower electronic states (16 atoms): 18 s on 8 vCPUs (AMD EPYC).", "HSE06-D3(BJ) single point of a molecule in our DFT code, with a search for lower electronic states (16 atoms): 19 s on one H200.", "ωB97M-V single point of a molecule in our DFT code, with a search for lower electronic states (16 atoms): 20 s on one H200."]}